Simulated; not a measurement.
{"formula": "OsBrCl4", "space_group": "P-1", "property": "band gap", "method": {"name": "HSE06, without phonons or spin–orbit coupling", "program": "dft", "known_error": "In our one test on a magnet of a 4d or 5d metal HSE06's gap was about 2 eV wider than the measured one, and in 44 magnetic insulators of 3d metals it missed by 0.7 eV on average."}, "notes": ["Whether the gap is direct is judged in the zone of the magnetic cell, which is twice as large as the crystal's primitive cell and folds its bands.", "Spin–orbit coupling, which is left out, may change this gap.", "The remaining notes are on the crystal's structure and ground state.", "The magnetic orders were compared without spin–orbit coupling, which is strong on Os, and can change which is lowest.", "r²SCAN+rVV10 can choose the wrong magnetic order, or give one to a crystal that really has none."], "structure": {"cell": {"a": 6.03, "b": 6.684, "c": 8.996, "alpha": 108.97, "beta": 90.04, "gamma": 116.85}, "sites": [["Os", "2i", 0.0987, 0.2068, 0.2103], ["Br", "2i", 0.0858, 0.8108, 0.5588], ["Cl", "2i", 0.1169, 0.6185, 0.852], ["Cl", "2i", 0.2493, 0.1824, 0.9542], ["Cl", "2i", 0.3051, 0.0091, 0.2482], ["Cl", "2i", 0.4415, 0.5659, 0.3294]], "relaxed_in": "r²SCAN+rVV10", "starting_structure": "a calculated one from the Open Quantum Materials Database"}, "values": {"band_gap_eV": 1.68, "gap_type": "indirect", "least_direct_gap_eV": 1.71, "band_gap_with_spin_orbit_eV": null}, "ground_state": {"method": "r²SCAN+rVV10", "program": "dft", "energy_above_hull_meV_per_atom": 0, "band_gap_eV": 0.81, "band_gap_with_spin_orbit_eV": 0.67, "magnetic_order": "antiferromagnetic"}, "notes_on_the_results": {"notes": ["HSE06 with spin–orbit coupling isn't set up here for magnets. The change that the coupling makes in r²SCAN+rVV10 would leave a gap of 1.53 eV, but what it does to this partly filled shell there needn't hold in HSE06."]}, "run_times": {"this_property": ["HSE06 single point with band energies (24 atoms, 12 k-points, bands at 7 k-points, spin-polarised): 62 s on 32 vCPUs (Intel Xeon)."]}}